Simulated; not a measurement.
{"reaction": "[Cr(C₄H₅O₆)(H₂O)₄]²⁺ ⇌ [Cr(C₄H₄O₆)(H₂O)₄]⁺ + H⁺", "what": "Loss of a proton from Cr(III) with 1 × L-tartrate, at a net charge of +2", "ligand": {"name": "L-tartrate", "as_a_neutral_molecule": "C₄H₆O₆", "SMILES_without_its_movable_protons,_and_with_its_donors_numbered": "[O-:2]C(=[O:3])[C@H]([O-:1])[C@@H]([O-:6])C([O-:4])=[O:5]"}, "about": "An equilibrium in water at 25 °C and infinite dilution, of the sort that decides what wet etches, cleans and polishes dissolve and keep in solution. A complex here has one central atom, and is given in its lowest form found, with whatever number of bound waters that has. Ions and ligands are crossed to fill series, so many of these species would really precipitate, polymerise or react further, or form too slowly to be seen, and none of that is considered.", "series": ["Loss of a proton from M(III) with 1 × L-tartrate, at a net charge of +2", "Loss of a proton from Cr(III) with 1 × L, at a net charge of +2", "Loss of a proton from Cr(III) with n × L-tartrate, at a net charge of +4 − 2n", "Loss of a proton from Cr(III) with 1 × L-tartrate, at a net charge of q"], "method": {"solvent": "There are two models of the water, both inside a continuum. The fuller one gives each solute 12 explicit outer waters, beyond any that are bound to its centre. The other has no outer waters. The continuum has no hydrogen bonds, and hydrates small or highly charged ions too weakly, so without outer waters a reaction that neutralises charge is often too favourable by many powers of ten.", "structures": "The learned potential OrbMol-v2, with a cheap continuum and corrections from DFT, searched the number of bound waters, the donors, the protons' places, the shape and the conformation. The lowest forms were then relaxed in B3LYP-D4 by PySCF, in C-PCM water with SMD's radii, with def2-SVP on H to F, def2-TZVP on heavier atoms (less the main groups' f functions), and diffuse functions on N, chalcogens and halogens. They were ranked by their free energy in ωB97M-V, the main method, less 8 kJ/mol for each bound water, which is our estimate of its gain from outer waters. The lowest was given outer waters, as were any close second and any likely form with one or two more bound waters, which may last only among outer ones. The lowest of those was then taken, by that method and the potential's vibrations, or by DFT's own where those were in doubt. It's used in every method. The model with no outer waters uses the form from which that cluster was begun, which needn't be its own lowest. Except under its clusters, a species is described below as it is with no outer waters.", "outer_waters": "The learned potential searched about 250 arrangements of the outer waters on that form, and B3LYP-D4 relaxed the whole of the likeliest cluster in which the solute keeps its protons and ligands. Its vibrations are from one-sided differences of DFT's forces, less the potential's estimate of their anharmonic error. A solute X has the chemical potential of X(H₂O)₁₂, less that of (H₂O)₁₂ at a twelfth of the liquid's concentration. One minimum so stands for the liquid's many arrangements. Bound waters may come off as it relaxes, which leaves more than 12 outer ones, and those further ones are subtracted at water's own chemical potential. The solute's conformation isn't searched again among the waters, so it may keep an inner hydrogen bond that they would really open. A free ligand, or an ion with only water's ligands, usually has the mean of two or three independent searches. Any CCSD(T) value with outer waters is ωB97M-V's, plus what CCSD(T) changes in the reaction without them, in which each proton is for this counted as H₃O⁺ less H₂O. There is none if a species has another form among the waters.", "free_energies": "All methods share the terms for nuclear motion: a rigid rotor with B3LYP-D4's unscaled harmonic vibrations, from differences of its forces, with Grimme's free-rotor entropy for modes under about 100 cm⁻¹. Small imaginary wavenumbers, which waters' nearly free turns often give, count as real. The terms include the spin's multiplicity and the symmetry number, which for a complex and its clusters is that of its donors on the nearest ideal polyhedron, halved if it's chiral and its ligand isn't. A linear complex has the whole molecule's, if that is larger. Other forms, conformers and orbital degeneracy aren't counted. Solutes are at 1 mol/L, and water is the pure liquid.", "energies": "Final energies are single points by PySCF, in the def2-TZVPD basis with density fitting, in SMD's continuum of water at 25 °C, with SMD18's radii for Br and I and at least 2 Å for each metal. Elements past Kr have def2's scalar-relativistic core potentials, and there is no other relativity, no spin–orbit coupling and no counterpoise correction. The second continuum is C-PCM, with 1.2 times the van der Waals radii (1.32 Å for H, and at least 2.4 Å for metals) and no surface tensions. The values in a vacuum are on the same structures. There most ions with two or more negative charges don't bind their last electrons, which only the basis holds in. Open shells are unrestricted. Several fillings of the centre's open shell were tried where its levels lie close.", "water": "With outer waters, a water molecule's chemical potential is the step from (H₂O)₁₂ to (H₂O)₁₃, by the means of about 16 searches of each. Without them, it's that of one molecule in the continuum, at 55.34 mol/L.", "protons": "With outer waters, the proton's chemical potential is calculated, as the step from (H₂O)₁₂ to H⁺(H₂O)₁₂. Without them it isn't calculated: its hydration free energy is −1112.5 kJ/mol, which Tissandier and colleagues derived from measurements (as given by Kelly, Cramer and Truhlar, J. Phys. Chem. B 111, 408).", "properties": "Charges, spins and Wiberg's bond orders are of ωB97M-V's orbitals in SMD, in intrinsic atomic orbitals that are built on the free atoms' Hartree–Fock orbitals. The frontier levels are that calculation's too, where the lowest empty one is often a diffuse state, and the dipole is about the centre of mass.", "tests": "Of 464 species that were searched again with twice the starts, 13 came out over 14 kJ/mol lower with outer waters, which is 2.5 powers of ten in a constant, and 13 as much higher. The largest fall was 25 kJ/mol. Of 925 searches of outer waters on ions that had several, 1 ended over 25 kJ/mol above their middle one, or the lower of two. Such a stray is left out, but wouldn't be noticed in a complex with a ligand, which nearly always has only one. In 189 reactions with no outer waters, ωB97M-V/def2-QZVPPD was 2.9 kJ/mol from the main method on average (4.2% of their free energies' mean size). In 189 reactions with no outer waters, ωB97M-V by Psi4 was 0.9 kJ/mol from the main method on average (1.3% of their free energies' mean size).", "runs": "The runs below include those on rival forms, whose warnings needn't apply to the forms that are used."}, "results": [{"model": "with 12 outer waters", "equation": "[Cr(C₄H₅O₆)(H₂O)₄]²⁺ ⇌ [Cr(C₄H₄O₆)(H₂O)₄]⁺ + H⁺", "known_error": "Against 183 pKa values of complexes and oxoacids that were measured, or follow from measured constants, ωB97M-V's values with 12 outer waters were 1.6 powers of ten off on average (26% of their mean size), with a mean error of −0.3. The other methods' average misses were: PBE0-D3(BJ) 2.2, r²SCAN-D4 2.6, CCSD(T) 2.1 (on 81). Between like-charged cases that differ only in the ion or the ligand, the 1548 changes were off by 55% of their measured mean size, and 90% of the 1221 of a power of ten or more had the right sign. Within one oxidation state, the 563 changes were off by 80% of their measured mean size, and 85% of the 362 of a power of ten or more had the right sign. The check of ωB97M-V, whose marks were 2 powers of ten, 50% and 85%, was missed. For the 27 with this case's charges, the mean error was −0.4, with a standard deviation of 1.6. For the 7 with this ion, the mean error was −0.6, with a standard deviation of 1.5. For the 9 with this ligand, the mean error was −1.7, with a standard deviation of 3.1.", "scatter": "Independent searches of one solute's outer waters scatter by about 6 kJ/mol, which here is a standard deviation of about 1.4 in the value.", "pKa": {"ωB97M-V": 1.1, "PBE0-D3(BJ)": 0.0, "r²SCAN-D4": -1.0}, "agreement": "The 3 methods differ in sign, and span 2.1, or 191% of ωB97M-V's value. They share the structures and the model of the water, whose errors aren't in that spread."}, {"model": "with no outer waters", "equation": "[Cr(C₄H₅O₆)(H₂O)₄]²⁺ ⇌ [Cr(C₄H₄O₆)(H₂O)₄]⁺ + H⁺", "known_error": "Against 184 pKa values of complexes and oxoacids that were measured, or follow from measured constants, ωB97M-V's values with no outer waters were 3.7 powers of ten off on average (61% of their mean size), with a mean error of −1.6. The other methods' average misses were: PBE0-D3(BJ) 3.7, r²SCAN-D4 3.6, LC-ωPBE-D3(BJ) 3.8, CCSD(T) 4.3 (on 98). Between like-charged cases that differ only in the ion or the ligand, the 1583 changes were off by 91% of their measured mean size, and 87% of the 1256 of a power of ten or more had the right sign. Within one oxidation state, the 564 changes were off by 118% of their measured mean size, and 85% of the 363 of a power of ten or more had the right sign. The check of ωB97M-V, whose marks were 2 powers of ten, 50% and 85%, was missed. For the 27 with this case's charges, the mean error was −3.1, with a standard deviation of 2.6. For the 7 with this ion, the mean error was −4.5, with a standard deviation of 3.0. For the 9 with this ligand, the mean error was −3.4, with a standard deviation of 1.5.", "pKa": {"ωB97M-V": -8.9, "PBE0-D3(BJ)": -7.0, "r²SCAN-D4": -9.0, "LC-ωPBE-D3(BJ)": -6.2}, "agreement": "The 4 methods agree in sign, and span 2.8, or 31% of ωB97M-V's value. They share the structures and the model of the water, whose errors aren't in that spread.", "in_another_continuum": {"ωB97M-V in C-PCM": -14.5}}], "free_energy's_parts_kJ_per_mol": {"ωB97M-V energy in a vacuum": 528.7, "ωB97M-V SMD solvation": 584.6, "the protons' cited hydration": -1112.5, "B3LYP-D4 nuclear motion, with spin and symmetry": -51.3, "total with no outer waters": -50.6, "ωB97M-V change to the model with outer waters": 56.8, "total with 12 outer waters": 6.2}, "species": [{"species": "[Cr(C₄H₅O₆)(H₂O)₄]²⁺", "spin": "quartet", "spins_tried": ["quartet"], "ωB97M-V_⟨S²⟩": 3.765, "coordination_number": 6, "shape": "octahedral", "opposite_each_other": ["H₂O and H₂O", "H₂O and alcohol OH of C₄H₅O₆", "H₂O and carboxyl O of C₄H₅O₆"], "bonds_to_the_centre": [{"donor": "carboxyl O of C₄H₅O₆", "B3LYP-D4_lengths_Å": [1.923], "ωB97M-V_bond_orders": [0.5]}, {"donor": "alcohol OH of C₄H₅O₆", "B3LYP-D4_lengths_Å": [1.991], "ωB97M-V_bond_orders": [0.35]}, {"donor": "H₂O", "B3LYP-D4_lengths_Å": [1.998, 1.999, 2.021, 2.021], "ωB97M-V_bond_orders": [0.37, 0.35, 0.33, 0.32]}], "ωB97M-V_charges_e": {"Cr": 1.59, "C₄H₅O₆": -0.36, "H₂O, on average": 0.19}, "ωB97M-V_spin_on_the_centre": 2.93, "the_ligands'_movable_protons_are_on": {"alcohol O, bound to the centre": 1, "alcohol O": 1, "carboxyl O": 1}, "most_positive_proton": {"on": "O", "ωB97M-V_charge_e": 0.455, "B3LYP-D4_bond_length_Å": 0.974}, "ωB97M-V_levels_eV": {"highest filled": -10.751, "lowest empty": -0.247}, "ωB97M-V_dipole_D": 22.15, "ωB97M-V_SMD_solvation_energy_kJ_per_mol": -998.8, "B3LYP-D4_zero_point_energy_kJ_per_mol": 545.1, "symmetry_number": 1, "searched": {"relaxations by the learned potential": 264, "constitutions ranked by DFT": 32, "forms that DFT began to relax": 9}, "other_forms": [{"form": "[Cr(C₄H₅O₆)(H₂O)₅]²⁺", "spin": "quartet", "shape": "octahedral", "donors": {"carboxyl O of C₄H₅O₆": 1, "H₂O": 5}, "the_ligands'_movable_protons_are_on": {"alcohol O": 2, "carboxyl O": 1}, "free_energy_above_it_with_no_outer_waters_kJ_per_mol": {"ωB97M-V": -0.5, "PBE0-D3(BJ)": -2.9, "r²SCAN-D4": -5.4, "LC-ωPBE-D3(BJ)": 2.1}}], "B3LYP-D4_harmonic_wavenumbers_cm⁻¹": "48 55 71 101 109 118 131 138 150 161 177 182 196 204 211 236 252 278 289 310 324 354 363 399 402 421 446 457 469 474 500 502 517 585 594 618 664 683 729 733 738 740 806 820 894 913 988 993 1051 1115 1170 1222 1255 1305 1322 1341 1351 1387 1428 1583 1585 1588 1637 1718 1792 3113 3119 3249 3552 3679 3707 3714 3720 3754 3773 3781 3789 3794", "B3LYP-D4_atoms_Å": "Cr 0.000 0.000 0.000; O -0.930 1.548 0.661; C -0.419 2.253 1.625; O -0.945 3.239 2.119; C 0.941 1.756 2.147; O 1.379 0.718 1.244; C 0.819 1.261 3.594; O -0.140 0.221 3.648; C 2.182 0.796 4.128; O 2.778 1.341 5.028; O 2.635 -0.269 3.461; H 1.664 2.584 2.112; H 0.509 2.120 4.205; O -0.710 -1.175 1.452; O -1.495 -0.490 -1.233; O 0.818 1.082 -1.498; O 1.067 -1.598 -0.630; H 0.686 0.752 -2.405; H -1.651 -1.413 1.378; H -2.383 -0.155 -1.012; H -0.387 0.028 4.567; H 1.897 -1.445 -1.113; H 1.762 1.304 -1.414; H 3.516 -0.540 3.787; H -0.573 -0.792 2.362; H -1.597 -1.427 -1.477; H 2.046 0.124 1.653; H 1.232 -2.316 0.005", "forms_compared_with_outer_waters": {"about": "Each is from its own search, and as DFT left it. Their free energies are by ωB97M-V and the learned potential's vibrations, and are unsure by about 10 kJ/mol. ", "forms": [{"form": "[Cr(C₄H₅O₆)(H₂O)₄]²⁺", "spin": "quartet", "shape": "octahedral", "donors": {"carboxyl O of C₄H₅O₆": 1, "alcohol OH of C₄H₅O₆": 1, "H₂O": 4}, "the_ligands'_movable_protons_are_on": {"alcohol O, bound to the centre": 1, "alcohol O": 1, "carboxyl O": 1}, "free_energy_kJ_per_mol": 0}, {"form": "[Cr(C₄H₅O₆)(H₂O)₅]²⁺", "spin": "quartet", "shape": "octahedral", "donors": {"carboxyl O of C₄H₅O₆": 1, "H₂O": 5}, "the_ligands'_movable_protons_are_on": {"alcohol O": 2, "carboxyl O": 1}, "free_energy_kJ_per_mol": 24}]}, "its_clusters_with_outer_waters": [{"hydrogen_bonds_given_to_the_outer_waters": 9, "hydrogen_bonds_taken_from_them": 3, "ωB97M-V_charge_on_them_e": 0.79, "B3LYP-D4_bonds_to_the_centre_Å": {"carboxyl O of C₄H₅O₆": [1.969], "alcohol OH of C₄H₅O₆": [1.996], "H₂O": [1.983, 1.984, 1.988, 2.025]}, "ωB97M-V_chemical_potential_less_that_with_no_outer_waters_kJ_per_mol": -104.1}], "the_first_cluster's_B3LYP-D4_atoms_Å": "Cr 0.000 0.000 0.000; O -0.906 1.700 0.409; C -0.511 2.387 1.428; O -1.010 3.457 1.777; C 0.629 1.765 2.239; O 1.106 0.607 1.547; C 0.131 1.357 3.639; O -0.936 0.442 3.567; C 1.315 0.805 4.438; O 2.338 1.456 4.578; O 1.127 -0.391 4.950; H 1.439 2.501 2.333; H -0.182 2.277 4.160; O -1.166 -0.969 1.343; O -1.284 -0.437 -1.448; O 1.231 0.915 -1.258; O 1.086 -1.647 -0.243; H 1.148 1.910 -1.306; H -2.099 -1.052 1.088; H -2.142 0.066 -1.360; H -1.808 0.912 3.723; H 1.095 -2.068 -1.149; H 1.266 0.550 -2.194; H 1.940 -0.715 5.473; H -1.143 -0.525 2.242; H -1.495 -1.400 -1.636; H 2.127 0.594 1.468; H 0.933 -2.378 0.426; O 0.901 -2.703 -2.675; H 1.389 -3.505 -2.916; H -0.051 -2.960 -2.590; O -0.081 -2.777 3.966; H -1.048 -2.711 3.991; H 0.236 -1.889 4.224; O -3.251 1.635 3.985; H -3.522 2.198 3.216; H -3.963 0.988 4.097; O -3.775 3.321 1.883; H -4.140 2.895 1.091; H -2.824 3.462 1.678; O -3.304 1.235 -0.935; H -3.990 0.861 -0.361; H -2.664 1.656 -0.324; O 0.625 -3.580 1.495; H 1.319 -4.249 1.596; H 0.404 -3.267 2.415; O 3.121 -1.335 6.323; H 3.824 -0.682 6.473; H 3.557 -2.067 5.857; O -1.696 -2.981 -1.996; H -2.453 -3.218 -2.553; H -1.763 -3.533 -1.165; O -1.748 -4.324 0.316; H -1.790 -5.289 0.235; H -0.884 -4.136 0.757; O 1.293 -0.168 -3.656; H 2.154 -0.093 -4.095; H 1.196 -1.123 -3.430; O 1.041 3.563 -1.261; H 1.338 3.999 -2.075; H 0.114 3.833 -1.159; O 3.646 0.614 1.379; H 4.041 0.445 2.250; H 3.967 -0.106 0.812"}, {"species": "[Cr(C₄H₄O₆)(H₂O)₄]⁺", "spin": "quartet", "spins_tried": ["quartet"], "ωB97M-V_⟨S²⟩": 3.767, "coordination_number": 6, "shape": "octahedral", "opposite_each_other": ["H₂O and H₂O", "H₂O and alcohol O of C₄H₄O₆", "H₂O and carboxyl O of C₄H₄O₆"], "bonds_to_the_centre": [{"donor": "alcohol O of C₄H₄O₆", "B3LYP-D4_lengths_Å": [1.871], "ωB97M-V_bond_orders": [0.64]}, {"donor": "carboxyl O of C₄H₄O₆", "B3LYP-D4_lengths_Å": [1.938], "ωB97M-V_bond_orders": [0.46]}, {"donor": "H₂O", "B3LYP-D4_lengths_Å": [2.016, 2.039, 2.059, 2.073], "ωB97M-V_bond_orders": [0.35, 0.31, 0.28, 0.26]}], "ωB97M-V_charges_e": {"Cr": 1.53, "C₄H₄O₆": -1.19, "H₂O, on average": 0.17}, "ωB97M-V_spin_on_the_centre": 2.91, "the_ligands'_movable_protons_are_on": {"alcohol O": 1, "carboxyl O": 1}, "most_positive_proton": {"on": "O", "ωB97M-V_charge_e": 0.445, "B3LYP-D4_bond_length_Å": 0.972}, "ωB97M-V_levels_eV": {"highest filled": -9.922, "lowest empty": 0.412}, "ωB97M-V_dipole_D": 19.16, "ωB97M-V_SMD_solvation_energy_kJ_per_mol": -414.3, "B3LYP-D4_zero_point_energy_kJ_per_mol": 510.8, "symmetry_number": 1, "searched": {"relaxations by the learned potential": 528, "constitutions ranked by DFT": 64, "forms that DFT began to relax": 12}, "other_forms": [{"form": "[Cr(C₄H₄O₆)(H₂O)₄]⁺", "spin": "quartet", "shape": "octahedral", "donors": {"carboxyl O of C₄H₄O₆": 1, "alcohol O of C₄H₄O₆": 1, "H₂O": 4}, "the_ligands'_movable_protons_are_on": {"alcohol O": 1, "carboxyl O": 1}, "free_energy_above_it_with_no_outer_waters_kJ_per_mol": {"ωB97M-V": 0.1, "PBE0-D3(BJ)": 2.6, "r²SCAN-D4": 3.2, "LC-ωPBE-D3(BJ)": -0.4}}, {"form": "[Cr(C₄H₄O₆)(H₂O)₃]⁺", "spin": "quartet", "shape": "octahedral", "donors": {"carboxyl O of C₄H₄O₆": 2, "alcohol OH of C₄H₄O₆": 1, "H₂O": 3}, "the_ligands'_movable_protons_are_on": {"alcohol O, bound to the centre": 1, "alcohol O": 1}, "free_energy_above_it_with_no_outer_waters_kJ_per_mol": {"ωB97M-V": 2.8, "PBE0-D3(BJ)": 5.4, "r²SCAN-D4": 9.1, "LC-ωPBE-D3(BJ)": -0.9}}], "B3LYP-D4_harmonic_wavenumbers_cm⁻¹": "55 64 74 98 111 115 126 148 153 164 167 184 194 212 228 232 269 277 322 331 362 376 388 396 403 430 444 455 470 481 486 510 564 586 648 661 672 692 696 712 757 759 826 882 916 966 1054 1111 1174 1203 1264 1279 1305 1333 1359 1408 1434 1578 1580 1587 1589 1667 1741 3006 3049 3257 3369 3640 3724 3728 3730 3770 3801 3801 3805", "B3LYP-D4_atoms_Å": "Cr 0.000 0.000 0.000; O -1.691 -0.546 0.775; C -2.336 -1.653 0.630; O -3.394 -1.910 1.210; C -1.749 -2.695 -0.330; O -2.401 -3.942 -0.169; C -0.218 -2.879 -0.158; O 0.483 -1.738 -0.496; C 0.135 -3.410 1.243; O -0.495 -4.508 1.626; O 0.967 -2.891 1.974; H -1.897 -2.309 -1.353; H 0.063 -3.701 -0.845; O -0.494 1.955 0.485; O -0.876 0.324 -1.812; O 0.978 -0.223 1.748; O 1.748 0.773 -0.766; H -3.222 -3.766 0.332; H -1.236 -4.705 0.997; H -1.166 2.078 1.176; H 0.237 2.560 0.699; H -0.555 -0.229 -2.545; H -0.886 1.241 -2.137; H 0.556 0.164 2.534; H 1.095 -1.196 1.927; H 2.560 0.527 -0.290; H 1.919 0.585 -1.705", "its_clusters_with_outer_waters": [{"hydrogen_bonds_given_to_the_outer_waters": 7, "hydrogen_bonds_taken_from_them": 4, "ωB97M-V_charge_on_them_e": 0.42, "B3LYP-D4_bonds_to_the_centre_Å": {"alcohol O of C₄H₄O₆": [1.918], "carboxyl O of C₄H₄O₆": [1.961], "H₂O": [2.001, 2.016, 2.019, 2.053]}, "ωB97M-V_chemical_potential_less_that_with_no_outer_waters_kJ_per_mol": -54.4}], "the_first_cluster's_B3LYP-D4_atoms_Å": "Cr 0.000 0.000 0.000; O -1.939 -0.187 0.223; C -2.727 -1.108 -0.183; O -3.945 -1.122 0.057; C -2.121 -2.260 -0.986; O -3.052 -3.317 -1.135; C -0.821 -2.796 -0.320; O 0.206 -1.873 -0.356; C -1.119 -3.317 1.097; O -2.079 -4.224 1.191; O -0.527 -2.948 2.100; H -1.822 -1.862 -1.971; H -0.538 -3.694 -0.903; O -0.301 1.978 0.458; O -0.254 0.394 -1.961; O 0.389 -0.419 1.918; O 1.983 0.315 -0.212; H -3.931 -2.954 -0.912; H -2.564 -4.288 0.329; H -1.018 2.155 1.128; H 0.494 2.536 0.694; H 0.501 0.134 -2.570; H -0.506 1.331 -2.167; H 0.003 0.138 2.652; H 0.146 -1.360 2.096; H 2.431 0.583 0.639; H 2.186 1.050 -0.855; O 3.169 1.293 1.981; H 4.153 1.252 2.046; H 2.811 1.158 2.894; O -2.423 -1.178 3.979; H -3.067 -0.712 3.397; H -1.961 -1.805 3.398; O -2.238 2.382 2.274; H -2.632 3.262 2.374; H -2.990 1.737 2.261; O 2.083 1.102 4.490; H 1.107 1.030 4.383; H 2.339 0.309 4.985; O -0.645 0.917 3.971; H -1.182 1.593 3.498; H -1.277 0.175 4.143; O 1.729 -0.395 -3.520; H 2.001 -1.207 -3.016; H 2.472 0.221 -3.432; O 2.159 -2.604 -2.008; H 2.996 -2.609 -1.521; H 1.467 -2.346 -1.337; O -1.066 2.960 -2.059; H -0.844 2.902 -1.106; H -0.482 3.647 -2.417; O 2.454 2.505 -1.695; H 1.683 2.657 -2.264; H 2.284 3.048 -0.893; O 1.911 3.391 0.878; H 2.472 2.737 1.374; H 1.917 4.214 1.389; O 5.914 1.180 2.143; H 6.282 0.399 1.699; H 6.343 1.932 1.704; O -4.108 0.380 2.365; H -5.015 0.538 2.668; H -4.186 -0.097 1.504"}], "run_times": ["a search by a learned potential (OrbMol-v2, with a cheap continuum), with single points and forces by B3LYP-D4 in C-PCM water in PySCF, 3 runs (30 to 31 atoms): 1,267 to 1,570 s each on 16 vCPUs (AMD EPYC, Intel Xeon).", "relaxation of the likeliest forms by B3LYP-D4 in C-PCM water, in PySCF, 3 runs (27 to 31 atoms): 774 to 1,790 s each on 16 vCPUs (AMD EPYC, Intel Xeon).", "a search by a learned potential (OrbMol-v2, with a cheap continuum), with single points by B3LYP-D4 in C-PCM water in PySCF (3 atoms): 18 s on 8 vCPUs (AMD EPYC).", "relaxation of the likeliest forms by B3LYP-D4 in C-PCM water, in PySCF (3 atoms): 17 s on 4 vCPUs (AMD EPYC).", "vibrations by B3LYP-D4 in C-PCM water, in PySCF (3 atoms): 5 s on 4 vCPUs (AMD EPYC).", "def2-TZVPD single points in PySCF, in four functionals in SMD water, and in ωB97M-V also in C-PCM and a vacuum (3 atoms): 11 s on 4 vCPUs (AMD EPYC).", "def2-TZVPD single points in PySCF, in four functionals in SMD water, and in ωB97M-V also in C-PCM and a vacuum, 11 runs (24 to 31 atoms): 766 to 2,216 s each on 8 vCPUs (AMD EPYC, Intel Xeon).", "vibrations by B3LYP-D4 in C-PCM water, in PySCF, 4 runs (27 to 31 atoms): 896 to 1,338 s each on 32 vCPUs (AMD EPYC, Intel Xeon).", "a search of outer waters by a learned potential (OrbMol-v2, with a cheap continuum), 4 runs (63 to 67 atoms): 904 to 2,034 s each on 32 vCPUs (AMD EPYC, Intel Xeon).", "relaxation with outer waters by B3LYP-D4 in C-PCM water, in PySCF, 4 runs (63 to 67 atoms): 1,263 to 4,855 s each on 32 vCPUs (AMD EPYC, Intel Xeon).", "def2-TZVPD single points in PySCF, in three functionals in SMD water (67 atoms): 1,560 s on 60 vCPUs (AMD EPYC).", "def2-TZVPD single points in PySCF, in three functionals in SMD water, 3 runs (63 to 64 atoms): 1,620 to 2,449 s each on 32 vCPUs (AMD EPYC, Intel Xeon).", "vibrations with outer waters by B3LYP-D4 in C-PCM water, in PySCF, 12 runs (63 to 64 atoms): 2,110 to 4,672 s each on 32 vCPUs (AMD EPYC, Intel Xeon).", "vibrations by B3LYP-D4 in C-PCM water, in PySCF (24 atoms): 1,857 s on 16 vCPUs (AMD EPYC)."]}